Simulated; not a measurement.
{"formula": "Pt3Si", "space_group": "Pnma", "property": "lattice thermal conductivity", "of": {"temperature_K": 300}, "method": {"name": "the phonons' Boltzmann equation with three-phonon, four-phonon and isotope scattering but none by electrons, and wave-like tunnelling between branches, on forces from r²SCAN", "program": "The DFT code, phono3py 4.13 and FourPhonon 1.3, with our own scripts for the force constants", "known_error": "In our test on six metals, against the lattice's part in published calculations that have the electrons' scattering, three came within 15% and three were about 2 to 4 times too high, and four carbides and nitrides that we checked for their high values were 4 to 9 times too high."}, "notes": ["The conductivity is a mean over directions, for the perfect lattice as it is at 0 K, whether or not that survives to this temperature.", "The force constants were fitted to the forces in 86 randomly displaced supercells, without the long-range forces of Born charges, which need a gap.", "In r²SCAN the crystal has no gap, or one of under 0.1 eV. Heat that electrons carry, which is most of a good metal's, is left out, and so is their scattering of phonons. In our test, InAs, InSb and black phosphorus, whose calculated gaps are under 0.1 eV, came within 13% of their measured conductivities. Cu, TiC and θ-TaN came within 15% of the lattice's part in published calculations that have that scattering, but W was 4 times as high. Al was about 2 to 3.5 times as high as published even without it. TiN, HfN, TaC and NbC, which were checked for their high values, were 4 to 9 times as high as published lattice parts.", "The strongest bonds set the cubic forces' share, which says little of a loosely held atom.", "The carriers' medians are weighted by the heat that each mode carries, and that of the free path needn't be the product of the other two. These medians follow whichever modes still carry the heat, so more scattering can raise them.", "Branches are counted from the lowest at each wavevector.", "The phonons' mesh has 567 wavevectors, and a listed mode's share of the heat is that of all its equivalent wavevectors together. The modes nearest Γ also stand for the longer waves that the mesh misses, so their shares, and those of the lowest frequencies, depend on the mesh.", "Tunnelling between branches is in the conductivity, and is left out of the shares of the heat and of the medians. Tunnelling isn't calculated again for any figure in grains, with one isotope or without four-phonon scattering.", "The grains' walls are taken to scatter every phonon.", "The heat capacity and the diffusivity too are the vibrations' alone.", "The supercells' electrons are smeared by 0.2 eV, which weakens any anomaly that comes from the Fermi surface.", "Wavevectors q are in the reciprocal axes of the conventional cell.", "The values leave out spin–orbit coupling."], "caution": "Some of these results are doubtful; see the notes after them.", "structure": {"cell": {"a": 5.656, "b": 7.574, "c": 5.54}, "sites": [["Pt", "4c", 0.0043, 0.25, 0.0796], ["Pt", "8d", 0.1807, 0.0482, 0.6867], ["Si", "4c", 0.4127, 0.25, -0.0023]], "relaxed_in": "r²SCAN", "starting_structure": "a calculated one from the Materials Project"}, "values": {"conductivity_W_per_m_K": 1.0, "conductivity_by_axis_W_per_m_K": {"a": 1.1, "b": 1.2, "c": 0.87}, "isotopically_pure_conductivity_W_per_m_K": 1.0, "conductivity_in_100_nm_grains_W_per_m_K": 0.96, "lattice_thermal_diffusivity_mm2_per_s": 0.4, "isochoric_heat_capacity_MJ_per_m3_K": 2.62, "heat_carriers": {"median_free_path_nm": 3.5, "median_speed_km_per_s": 1.3, "median_lifetime_ps": 2.5, "percent_of_heat_capacity_that_carries_half_the_heat": 2.5}, "frequency_below_which_heat_is_carried_cm-1": {"50%": 46, "90%": 125}, "percent_of_heat_by_frequency_cm-1": {"0 to 20": 15, "20 to 40": 30, "40 to 60": 15, "60 to 80": 12, "80 to 100": 9, "100 to 120": 7, "120 to 140": 5, "140 to 160": 3, "over 160": 4}, "percent_of_heat_by_branch": {"1": 18, "2": 21, "3": 13, "4": 3, "5": 2, "6": 2, "7 to 48": 41}, "modes_that_carry_the_most_heat": [{"branch": 3, "at": "q = (1/9, 0, 0)", "equivalent_wavevectors": 2, "frequency_cm-1": 26, "speed_km_per_s": 3.9, "lifetime_ps": 16, "percent_of_heat": 3.5}, {"branch": 3, "at": "q = (0, 1/7, 0)", "equivalent_wavevectors": 2, "frequency_cm-1": 26, "speed_km_per_s": 3.9, "lifetime_ps": 10, "percent_of_heat": 2.2}, {"branch": 2, "at": "q = (0, 0, 1/9)", "equivalent_wavevectors": 2, "frequency_cm-1": 13, "speed_km_per_s": 2.0, "lifetime_ps": 24, "percent_of_heat": 1.4}, {"branch": 1, "at": "q = (1/9, 1/7, 1/9)", "equivalent_wavevectors": 8, "frequency_cm-1": 17, "speed_km_per_s": 1.6, "lifetime_ps": 12, "percent_of_heat": 1.3}, {"branch": 2, "at": "q = (0, 1/7, 0)", "equivalent_wavevectors": 2, "frequency_cm-1": 12, "speed_km_per_s": 2.0, "lifetime_ps": 24, "percent_of_heat": 1.3}, {"branch": 2, "at": "q = (1/9, 1/7, 1/9)", "equivalent_wavevectors": 8, "frequency_cm-1": 19, "speed_km_per_s": 1.6, "lifetime_ps": 11, "percent_of_heat": 1.3}, {"branch": 2, "at": "q = (1/9, 0, 1/9)", "equivalent_wavevectors": 4, "frequency_cm-1": 18, "speed_km_per_s": 1.9, "lifetime_ps": 15, "percent_of_heat": 1.3}, {"branch": 3, "at": "q = (1/9, 0, 1/9)", "equivalent_wavevectors": 4, "frequency_cm-1": 35, "speed_km_per_s": 3.3, "lifetime_ps": 4.4, "percent_of_heat": 1.2}], "heat_capacity_weighted_anharmonic_linewidth_percent_of_frequency": 4.5, "cubic_forces_at_classical_thermal_displacements_percent_of_harmonic": 21, "four_phonon_percent_of_heat_carrying_phonons_scattering": 13, "tunnelling_percent_of_conductivity": 25}, "ground_state": {"method": "r²SCAN", "program": "dft", "energy_above_hull_meV_per_atom": 72, "magnetic_order": "none"}, "notes_on_the_results": {"notes": ["The conductivity would be 13% higher without four-phonon scattering, and unchanged in the relaxation-time approximation.", "Our own correction for the longest sound waves, which phono3py's mesh samples poorly, gives 7% of the conductivity.", "At 300 K its phonons are strongly damped. Heat then also shifts their frequencies, which is left out, and can change the value by a third or more.", "A separate calculation of its harmonic spectrum, by frozen waves, found no imaginary mode at its own wavevectors."]}, "run_times": {"this_property": ["Drawing of randomly displaced supercells: 2 s on 4 vCPUs (AMD EPYC).", "r²SCAN single point, 90 runs: from 26 s (48 atoms, 30 k-points) to 8.2 min (80 atoms, 30 k-points) on 16 vCPUs, summing to 1.8 h.", "phono3py and FourPhonon, phonon Boltzmann transport with three-phonon scattering and randomly sampled four-phonon processes, after a fit of force constants to given forces (16 atoms, 567 three-phonon q-points): 4.2 min on 16 vCPUs (AMD EPYC).", "Together these used 31 vCPU-hours."]}}